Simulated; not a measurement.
{"formula": "Cs2K4Zn2O5", "space_group": "C2/m", "property": "spin–orbit splittings at the band edges", "method": {"name": "r²SCAN with spin–orbit coupling", "program": "dft", "known_error": "In our tests on 11 semiconductors with no atom heavier than tellurium, r²SCAN's split-off energies were typically 5% under the measured ones (in Carrier and Wei, arXiv:cond-mat/0403409), while its gaps are usually too narrow, and its spin splittings have had only one test against measurement (Sakano et al., arXiv:1205.3005)."}, "notes": ["The bands, and so the gap, were made self-consistent with spin–orbit coupling, with no atom moved.", "The crystal has an inversion, which with time reversal keeps every level twofold, so no band's spins are split.", "Coordinates of k are in the reciprocal axes of the conventional cell.", "The remaining notes are on the crystal's structure and ground state.", "The gap of an oxide of Zn, Cd, In or tetravalent Sn in r²SCAN is often half the real one."], "values": {"r²SCAN_gap_without_the_coupling_eV": 2.2, "r²SCAN_gap_with_the_coupling_eV": 2.2, "valence_top_at": "near k = (0.57, 0.03, −0.26)", "conduction_bottom_at": "Γ", "valence_spin_splitting_meV": 0, "valence_spin_splitting_coefficient_α_eV_Å": 0, "conduction_spin_splitting_meV": 0, "conduction_spin_splitting_coefficient_α_eV_Å": 0}, "structure": {"cell": {"a": 6.947, "b": 11.492, "c": 6.847, "beta": 90.21}, "sites": [["Cs", "4i", 0.3287, 0, 0.3005], ["K", "4g", 0, 0.2316, 0], ["K", "4h", 0, 0.2245, 0.5], ["Zn", "4i", 0.2011, 0, 0.8071], ["O", "2a", 0, 0, 0], ["O", "8j", 0.2079, 0.3548, 0.2717]], "relaxed_in": "r²SCAN", "starting_structure": "a calculated one from the Open Quantum Materials Database"}, "ground_state": {"method": "r²SCAN", "program": "dft", "energy_above_hull_meV_per_atom": 0, "magnetic_order": "none"}, "notes_on_the_results": {"notes": ["Without the coupling, neither edge is a threefold level that lies clear of the other bands, so no split-off energy is given."]}, "run_times": {"this_property": ["r²SCAN+SOC single point with band energies (13 atoms, 32 k-points, with a search for the band edges over many further k-points): 38 s on 16 vCPUs (Intel Xeon)."]}}